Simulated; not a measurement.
{"formula": "Sc3RhSi3", "space_group": "C2/m", "property": "electric field gradients and quadrupole couplings", "method": {"name": "r²SCAN", "program": "dft", "known_error": "In our tests on 74 crystals, 83 quadrupole couplings of various elements lay typically 10% from the measured ones, and within 25% four times in five, though small ones can be far off."}, "notes": ["The gradients are for atoms at rest. Vzz is the tensor's principal value of largest size. A coupling is the size of eQVzz/h, for the isotope's tabulated quadrupole moment Q (Stone, IAEA, INDC(NDS)-0833, 2021). A site's number counts its element's sites in the structure's order."], "caution": "Some of these results are doubtful; see the notes after them.", "values": {"sites": {"Sc1": {"Vzz_1e21_V_per_m2": -0.9, "asymmetry": 0.64, "Vzz_axis": "along a (towards a neighbouring Rh)", "isotope": "45Sc", "quadrupole_coupling_size_MHz": 4.81, "highest_NQR_line_MHz": 0.986}, "Sc2": {"Vzz_1e21_V_per_m2": -1.16, "asymmetry": 0.69, "Vzz_axis": "at 50° to its shortest bond (to Si)", "isotope": "45Sc", "quadrupole_coupling_size_MHz": 6.15, "highest_NQR_line_MHz": 1.25}, "Sc3": {"Vzz_1e21_V_per_m2": -1.39, "asymmetry": 0.01, "Vzz_axis": "towards a neighbouring Si", "isotope": "45Sc", "quadrupole_coupling_size_MHz": 7.39, "highest_NQR_line_MHz": 1.58}, "Rh": {"Vzz_1e21_V_per_m2": 4.03, "asymmetry": 0.77}, "Si1": {"Vzz_1e21_V_per_m2": -2.09, "asymmetry": 0.87}, "Si2": {"Vzz_1e21_V_per_m2": -1.88, "asymmetry": 0.09}, "Si3": {"Vzz_1e21_V_per_m2": 2.47, "asymmetry": 0.39}}}, "structure": {"cell": {"a": 10.019, "b": 4.023, "c": 12.851, "beta": 110.37}, "sites": [["Sc", "4i", 0.0213, 0, 0.3754], ["Sc", "4i", 0.1013, 0, 0.9211], ["Sc", "4i", 0.2393, 0, 0.2257], ["Rh", "4i", 0.2559, 0, 0.5884], ["Si", "4i", 0.3728, 0, 0.4527], ["Si", "4i", 0.383, 0, 0.9253], ["Si", "4i", 0.4618, 0, 0.7649]], "relaxed_in": "r²SCAN", "starting_structure": "a calculated one from the Alexandria database"}, "ground_state": {"method": "r²SCAN", "program": "dft", "energy_above_hull_meV_per_atom": 18, "magnetic_order": "none"}, "notes_on_the_results": {"notes": ["At Rh, Si1, Si2 and Si3, a coarser mesh of k-points may change the gradient by up to a quarter, or by 0.04 × 10²¹ V/m² where it is small.", "Where the asymmetry is near 1, Vzz's sign and axis say little.", "The remaining notes are on the crystal's structure and ground state.", "The crystal lies 18 meV per atom above another structure of this formula, one from the Materials Project in space group Pnma."]}, "run_times": {"this_property": ["r²SCAN single point with electric field gradients, 2 runs (14 atoms): 11 s (441 k-points) and 17 s (800 k-points) on 16 vCPUs (AMD EPYC)."]}}